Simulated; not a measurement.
{"formula": "NbSbO4", "space_group": "Pna2_1", "property": "point defect", "of": {"defect": "W on Nb's site"}, "method": {"name": "r²SCAN supercell at one k-point, searched from several starting structures in PBEsol, relaxed in VASP, given its energies by single points in our DFT code, corrected for its size, and set against HSE06's band edges", "program": "VASP 6.6.1 for the supercells' structures, with our DFT code for their energies, our DFT code for the band edges and the permittivity, and pydefect 0.10.1 for the correction", "known_error": "Twenty donors' levels were 0.15 eV from measured ones on average, but the seven deeper than 0.1 eV were 0.4 off and the worst 1.4; formation energies were 0.5 eV off for Schottky and Frenkel pairs, nearly all in halides, and a like calculation of neutral oxygen vacancies was 0.8 eV off. All those tests but the oxygen vacancies' had VASP's energies for the supercells, and not our DFT code's. The cells weren't relaxed again in our DFT code, which would usually change the energies only slightly. A capture's relaxation and emission peak are more sensitive to that."}, "notes": ["Charges from +1 to −1 were calculated, in a supercell of 96 atoms whose images lie 11.1 Å apart. There, at one mean-value k-point, away from Γ, VASP relaxed eleven defect structures with PBEsol, and then, with r²SCAN, the best at each charge that the defect held. A relaxation stops, often at its first step in the second functional, once it is predicted to gain under 4 meV more in the first or 8 meV in the second, and that gain is counted. One that runs out of steps may have up to 50 meV left. The size correction (after Kumagai and Oba) uses a static permittivity of 28 to 127 by axis.", "Where W has a partly filled d or f shell, its levels are less sure, since r²SCAN misplaces such a shell.", "Each charge's spin was chosen at a k-point that splits degenerate levels, and in PBEsol unless another came close there, so a higher one may be the true one. Only the nearest neighbours are listed, so longer bonds may be left out. In such a compound of Nb, HSE06's gap may be too wide as well as too narrow, and the levels' depths err with it. The edges' error also passes into the formation energies of charged states, and of those with a shallow or localised carrier.", "Spin–orbit coupling is left out, though it is strong in the 5d shell of W, so any level or spin that involves that shell is less sure.", "The remaining notes are on the crystal's structure and ground state.", "The gap in r²SCAN is typically 20 to 30% too narrow, by our tests."], "caution": "Some of these results are doubtful; see the notes after them.", "structure": {"cell": {"a": 5.567, "b": 4.93, "c": 11.915}, "sites": [["Nb", "4a", 0.1066, 0.014, 0], ["Sb", "4a", 0.0405, 0.4521, 0.253], ["O", "4a", 0.0768, 0.7025, 0.4361], ["O", "4a", 0.138, 0.2188, 0.5373], ["O", "4a", 0.1474, 0.8343, 0.8359], ["O", "4a", 0.1729, 0.1667, 0.1462]], "relaxed_in": "r²SCAN", "starting_structure": "a measured one from the Crystallography Open Database"}, "values": {"host_band_gap_eV": 3.73, "stable_charges": [1, 0, -1], "further_charges_may_be_stable": true, "transition_levels": [{"charges": "+1/0", "above_valence_band_eV": 3.04, "below_conduction_band_eV": 0.69}, {"charges": "0/-1", "above_valence_band_eV": null, "below_conduction_band_eV": null}], "formation_energy_with_fermi_level_at_valence_band_top_eV": {"+1": -2.41, "0": 0.62, "-1": null}, "formation_energy_with_fermi_level_in_mid_gap_eV": -0.55, "growth_for_these_energies": {"favours_the_defect": "most", "chemical_potentials_from_elements_at_0_K_eV": {"W": -2.04, "Nb": -4.19}, "in_equilibrium_with": ["elemental Sb", "solid W₉O₂₆ (structure by analogy)", "solid WSb₂O₆"]}, "unpaired_electrons": {"+1": 0, "0": 1, "-1": 2}, "capture_of_a_carrier": {"charge_before": 0, "captures": "hole", "zero_phonon_line_eV": 3.04, "relaxation_energy_eV": 0.61, "mean_phonon_energy_meV": 79, "huang_rhys_factor": null, "classical_barrier_to_nonradiative_capture_eV": null, "emission_peak_if_radiative_eV": 2.43, "emission_width_at_300_K_eV": 0.54}}, "ground_state": {"method": "r²SCAN", "program": "our DFT code", "energy_above_hull_meV_per_atom": 0, "magnetic_order": "none"}, "notes_on_the_results": {"notes": ["Aligned by the mean electrostatic potential, HSE06's valence-band top lies 0.42 eV below r²SCAN's, and its conduction-band bottom 0.38 eV above r²SCAN's, whose gap is 2.92 eV with the supercell's settings. These values leave out spin–orbit coupling, which narrows the ground state's gap by 0.02 eV. Unless it is said below, a deep level stays put while those edges move, so its depth changes by that edge's shift.", "The formation energies and levels are from single points in our DFT code with r²SCAN, at the same k-point, on the structures that VASP relaxed: the perfect cell's and the defect's at charges of +1, 0 and −1. The elements' energies are our DFT code's too, as the chemical potentials are. The structures, the spins, the orbitals that decide which states count and the relaxation that follows a capture are VASP's. So are r²SCAN's own gap and band edges above, and the energy by which the perfect crystal traps a carrier, which therefore compares only roughly with the energies here.", "It isn't clear whether one of its orbitals shifts with a band edge from r²SCAN to HSE06, which leaves its acceptor level (between 3.27 and 3.65 eV above the valence-band top) unsettled.", "At a charge of +1, it has 6 O at 1.80 to 2.11 Å, where Nb had 6 O at 1.84 to 2.16 Å. At a charge of 0, with one unpaired electron and 56% of the atoms' spin on one W, it has 6 O at 1.79 to 2.12 Å, where Nb had 6 O at 1.84 to 2.16 Å. At a charge of −1, with two unpaired electrons and 54% of the atoms' spin on one W and one Nb, it has 6 O at 1.84 to 2.12 Å, where Nb had 6 O at 1.84 to 2.16 Å.", "At a charge of 0 the defect can capture a hole from the valence-band top, which frees 3.04 eV. The atoms then move, by 1.9 amu^½ Å in mass-weighted distance, and give 0.61 eV to phonons, so the emission peaks at 2.43 eV. Of that relaxation, 0.27 eV is the correction for the cell's size, mostly for the ions' polarisation beyond it. The motion and its forces are only those within the cell. By the forces that set off that motion, the phonons' mean energy is 79 meV. That makes the band 0.52 eV wide at half its height in the cold, and 0.54 eV at 300 K. The classical barrier to capture and the Huang–Rhys factor are too sensitive to the small forces that were left on the initial structure to be given. Any error in HSE06's gap passes into these energies. Stiff modes rule the phonons' mean energy, so a Huang–Rhys factor made from it would be a lower bound. This isn't the light of a transition within W's own d or f shells, which wasn't calculated. The hole is taken from its band's edge, though by this method it first traps itself in this crystal, by 0.43 eV, which would lower the zero-phonon line by as much. In our tests in GaN, this method's emission peaks were 0.15 to 0.9 eV too low.", "These numbers aren't settled, and are only for information. With the Fermi level at the valence-band top, the formation energy came out at 3.89 eV at a charge of −1. Counted from the valence-band top, the runs put the level (0/−1) at 3.27 eV.", "O₂ is taken as no richer than at 1000 K and 1 bar, and all else is at 0 K. With the Fermi level less than 2.41 eV above the valence-band top its energy is below zero, so it would form until it had pushed the Fermi level back."]}, "run_times": {"this_property": ["Our DFT code, r²SCAN single point (24 atoms, 24 k-points): 15 s on 4 vCPUs (AMD EPYC).", "Our DFT code, HSE06 single point (24 atoms, 24 k-points): 84 s on 16 vCPUs (AMD EPYC).", "Our DFT code, HSE06 single point with band energies (24 atoms, 24 k-points, bands at 1 k-point): 95 s on 16 vCPUs (AMD EPYC).", "Our DFT code, r²SCAN single point with band energies (24 atoms, 64 k-points, bands at 4 k-points): 27 s on 4 vCPUs (AMD EPYC).", "Our DFT code, r²SCAN DFPT Γ-point phonons, permittivity and Born charges with their ground state (24 atoms, 24 k-points, further k-points of its own for the field's response): 3.2 min on 16 vCPUs (Intel Xeon).", "Our DFT code, r²SCAN DFPT Γ-point phonons with their ground state (24 atoms, 120 k-points): 7.3 min on 16 vCPUs (Intel Xeon).", "pydefect, finite-size charge corrections, 13 runs: 2 to 3 s each on 4 vCPUs (AMD EPYC), summing to 31 s.", "Our DFT code, r²SCAN single point, 4 runs (96 atoms, 1 k-point): from 62 s to 4.3 min (spin-polarised) on 4 vCPUs (Intel Xeon), summing to 8.2 min.", "Its runs, timed or not, include those on the perfect crystal, and any on an element, but not those behind its hull of competing phases."]}}